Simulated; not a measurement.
{"formula": "LiTa3O8", "space_group": "C2/c", "property": "electric field gradients and quadrupole couplings", "method": {"name": "r²SCAN", "program": "dft", "known_error": "In our tests on 74 crystals, 83 quadrupole couplings of various elements lay typically 10% from the measured ones, and within 25% four times in five, though small ones can be far off."}, "notes": ["The gradients are for atoms at rest. Vzz is the tensor's principal value of largest size. A coupling is the size of eQVzz/h, for the isotope's tabulated quadrupole moment Q (Stone, IAEA, INDC(NDS)-0833, 2021). A site's number counts its element's sites in the structure's order.", "Spin–orbit coupling is left out, which can move the gradients at and beside Ta. In our tests it moved some heavy elements' by next to nothing, and Bi's in Bi₂Se₃ by over half.", "The remaining notes are on the crystal's structure and ground state.", "In a wide-gap oxide of Ti, V, Nb, Ta, Mo or W, the gap in r²SCAN is typically 0 to 15% below the measured edge of absorption, by our tests."], "caution": "Some of these results are doubtful; see the notes after them.", "structure": {"cell": {"a": 9.429, "b": 11.564, "c": 5.044, "beta": 90.94}, "sites": [["Li", "4e", 0, 0.1572, 0.25], ["Ta", "4e", 0, 0.6692, 0.25], ["Ta", "8f", 0.2406, 0.0868, 0.7463], ["O", "8f", 0.1167, 0.197, 0.6048], ["O", "8f", 0.1165, 0.3219, 0.0754], ["O", "8f", 0.1325, 0.4366, 0.5818], ["O", "8f", 0.1461, 0.0491, 0.064]], "relaxed_in": "r²SCAN", "starting_structure": "a calculated one from the Materials Project"}, "values": {"sites": {"Li": {"Vzz_1e21_V_per_m2": -0.027, "asymmetry": 0.89, "Vzz_axis": "at 41° to its shortest bond (to O)", "isotope": "7Li", "quadrupole_coupling_size_MHz": 0.026, "highest_NQR_line_MHz": 0.015}, "Ta1": {"Vzz_1e21_V_per_m2": 17.4, "asymmetry": 0.66, "isotope": "181Ta", "quadrupole_coupling_size_MHz": 1337, "highest_NQR_line_MHz": 273}, "Ta2": {"Vzz_1e21_V_per_m2": 19.1, "asymmetry": 0.64, "isotope": "181Ta", "quadrupole_coupling_size_MHz": 1462, "highest_NQR_line_MHz": 300}, "O1": {"Vzz_1e21_V_per_m2": 2.25, "asymmetry": 0.59, "isotope": "17O", "quadrupole_coupling_size_MHz": 1.39, "highest_NQR_line_MHz": 0.394}, "O2": {"Vzz_1e21_V_per_m2": 2.03, "asymmetry": 0.72, "isotope": "17O", "quadrupole_coupling_size_MHz": 1.26, "highest_NQR_line_MHz": 0.348}, "O3": {"Vzz_1e21_V_per_m2": -3.19, "asymmetry": 0.4, "isotope": "17O", "quadrupole_coupling_size_MHz": 1.97, "highest_NQR_line_MHz": 0.575}, "O4": {"Vzz_1e21_V_per_m2": -1.99, "asymmetry": 0.61, "isotope": "17O", "quadrupole_coupling_size_MHz": 1.23, "highest_NQR_line_MHz": 0.347}}}, "ground_state": {"method": "r²SCAN", "program": "dft", "energy_above_hull_meV_per_atom": 0, "magnetic_order": "none"}, "notes_on_the_results": {"notes": ["Where the asymmetry is near 1, Vzz's sign and axis say little.", "The remaining notes are on the crystal's structure and ground state.", "Learned potentials relaxed some other structures of this formula and put them higher, and DFT didn't calculate them, so one may still be lower."]}, "run_times": {"this_property": ["r²SCAN single point with electric field gradients (24 atoms, 144 k-points): 15 s on 16 vCPUs (Intel Xeon)."]}}